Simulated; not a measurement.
{"subject": "Diffusion of Pd along the coincidence interface of Rh(111) with β-Si3N4(0001)", "series": ["Solutes and the host's own atoms diffusing along the coincidence interface of Rh(111) with β-Si3N4(0001), in which the moving element changes", "Diffusion of Pd along interfaces of Rh (fcc), in which the liner or cap changes"], "method": "Plane-wave PAW r²SCAN, at a cutoff of 510 eV, with no spin–orbit coupling, zero-point energy, tunnelling or entropy. The periodic cell has 293 sites and one defect, 13.4 Å from its images. Its size is fixed, as are the atoms at its second interface, 10.7 Å away through the Rh and 12.0 Å on the other side. The perfect crystal's cell has 108 sites, and meshes that are about as dense. A learned potential proposed the defect's forms and the hops between them, some of several atoms at once, from 4.4 Å into the Rh, where heights are negative, to 1.0 Å beyond the interface. The guest wasn't tried on the sites of the Si3N4 or inside that, where it may lie lower. An optimiser of ours then relaxed on r²SCAN's forces the forms that might be lowest, and the forms and saddles of the lowest routes, aiming at 0.03 eV/Å, on 2 k-points and with a Gaussian smearing of 0.25 eV. Those runs had no spin. It passed by those of the host's hops that the potential, corrected by the case's DFT results, put about 0.3 eV or more under their route's top. Hops in which atoms pass from site to site in a ring round the cell were left out. Each relaxed hop was traced from end to end, in steps that move no atom by more than about 1 Å, so a short one may have no points but its ends and its top. No frequencies were calculated. Each energy is a single point on 19 k-points, with a search for lower electronic states, extrapolated from a smearing of 0.15 eV. There the program solves a few k-points and interpolates to the rest, and the search's trials take a coarser mesh. The other methods are such single points on r²SCAN's deciding structures, on 19 k-points, scaled to their own volume of Rh: PBEsol (480 eV, lengths × 0.9943) and RPBE (480 eV, lengths × 1.0142). Lengths, charges and moments are r²SCAN's. A route is a chain of hops that carries Pd on without end, at least partly along the named direction, and its migration barrier is its highest point over that defect's lowest form. A guest and its vacancy or extra atom travel together, within about half the cell's width, so routes on which they part are left out. Each activation energy counts from the lowest state in its own cell, so where the interface binds the mover it can have a higher one than the crystal and still carry more. An activation energy adds the cost of forming that defect from the lowest state of Pd in the same cell, with the host's atoms taken from or given to the perfect crystal.", "known_errors": "In random cases without a gap, a second search, twice as hard and on another potential, changed the easiest direction's value by 0.03 eV on average (2% of the mean value), and by over 0.1 eV in 4 of 32, and the other direction's by 0.02 eV on average (1% of the mean value), and by over 0.1 eV in 3 of 32. In tests, mostly of metals' grain boundaries, a new search in a cell of about twice the area changed the easiest direction's value by 0.15 eV on average (8% of the mean value), and by over 0.1 eV in 7 of 12, and the other direction's by 0.13 eV on average (6% of the mean value), and by over 0.1 eV in 3 of 11. One ordered boundary or interface at 0 K isn't a real one, which is more disordered and has many routes.", "lab_check": "This sort missed its lab check, of activation energies along wires' interfaces. Differences between liners or caps were off by 0.39 eV, or 128% of their measured size. Real liners and caps are often amorphous, and ours are crystals.", "clean_interface": {"method": "r²SCAN", "surface_cells_of_wire_and_partner": [25, 3], "angle_between_their_shortest_lattice_vectors_deg": 30.0, "wire_strain_percent": 0, "partner_principal_strains_percent": [2.0, 2.0], "wire_thickness_A": 10.7, "partner_thickness_A": 12.0, "wire_atoms_in_a_full_layer": 25, "wire_atoms_added_at_the_interface": 0, "wires_outer_layers": [{"atoms": 25, "spacing_from_the_partners_first_layer_A": 1.95}], "pairs_across_the_interface": {"Rh-N": {"shortest_A": 2.08, "within_2.56_A": {"pairs_per_nm2": 11.5, "mean_A": 2.2}}, "Rh-Si": {"shortest_A": 2.26, "within_3.04_A": {"pairs_per_nm2": 19.2, "mean_A": 2.67}}}, "work_of_separation_J_m2": 2.5, "work_of_parting_one_layer_within_the_wire_J_m2": 3.88, "found_by": "learned potentials' searches over translations and the number of the wire's atoms, with the lowest forms relaxed in r²SCAN. The orientation and termination were chosen, and the interface was kept sharp."}, "in_the_perfect_crystal": [{"defect": "Pd on a site", "searched": {"PET-MAD": {"starts": 5, "forms": 1}, "r²SCAN": {"forms": 1}}, "forms": [{"form": "A", "Pd": {"neighbours_A": {"Rh": [2.71, 2.71, 2.71, 2.71, 2.71, 2.71, 2.71, 2.71, 2.71, 2.71, 2.71, 2.71]}, "next_atom_beyond_those_A": 3.79, "Voronoi_volume_A3": 14.0, "from_the_nearest_Rh_site_A": 0.0, "Bader_charge_e": -0.09}, "over_the_lowest_form_eV": {"r²SCAN": 0.0}}], "lowest_form_over_the_lowest_state_of_Pd_here_eV": {"r²SCAN": 0.0, "PBEsol": 0.0, "RPBE": 0.0}}, {"defect": "Pd in place of Rh, with one Rh vacancy", "searched": {"PET-MAD": {"starts": 20, "forms": 5, "paths": 15}, "r²SCAN": {"forms": 4, "paths": 2, "further_tops_looked_at": 4}}, "forms": [{"form": "A", "Pd": {"neighbours_A": {"Rh": [2.66, 2.66, 2.66, 2.66, 2.7, 2.7, 2.73, 2.73, 2.73, 2.73, 2.78]}, "next_atom_beyond_those_A": 3.71, "Voronoi_volume_A3": 15.1, "from_the_nearest_Rh_site_A": 0.08, "Bader_charge_e": -0.08}, "emptiest_Rh_site_before_it_was_emptied": {"neighbours_A": {"Rh": [2.69, 2.69, 2.69, 2.69, 2.69, 2.69, 2.69, 2.69, 2.69, 2.69, 2.69, 2.69]}, "next_atom_beyond_those_A": 3.8, "Voronoi_volume_A3": 13.7}, "nearest_atom_to_that_site_now_A": 2.61, "Pd_to_that_A": 2.61, "over_the_lowest_form_eV": {"r²SCAN": 0.0}}, {"form": "B", "Pd": {"neighbours_A": {"Rh": [2.7, 2.7, 2.7, 2.7, 2.7, 2.71, 2.71, 2.71, 2.72, 2.72, 2.72, 2.72]}, "next_atom_beyond_those_A": 3.79, "Voronoi_volume_A3": 14.1, "from_the_nearest_Rh_site_A": 0.01, "Bader_charge_e": -0.09}, "emptiest_Rh_site_before_it_was_emptied": {"neighbours_A": {"Rh": [2.69, 2.69, 2.69, 2.69, 2.69, 2.69, 2.69, 2.69, 2.69, 2.69, 2.69, 2.69]}, "next_atom_beyond_those_A": 3.8, "Voronoi_volume_A3": 13.7}, "nearest_atom_to_that_site_now_A": 2.63, "Pd_to_that_A": 4.65, "over_the_lowest_form_eV": {"r²SCAN": 0.06}}, {"form": "C", "Pd": {"neighbours_A": {"Rh": [2.7, 2.7, 2.71, 2.71, 2.71, 2.71, 2.71, 2.71, 2.71, 2.71, 2.72, 2.72]}, "next_atom_beyond_those_A": 3.79, "Voronoi_volume_A3": 14.1, "from_the_nearest_Rh_site_A": 0.0, "Bader_charge_e": -0.09}, "emptiest_Rh_site_before_it_was_emptied": {"neighbours_A": {"Rh": [2.69, 2.69, 2.69, 2.69, 2.69, 2.69, 2.69, 2.69, 2.69, 2.69, 2.69, 2.69]}, "next_atom_beyond_those_A": 3.8, "Voronoi_volume_A3": 13.7}, "nearest_atom_to_that_site_now_A": 2.64, "Pd_to_that_A": 6.01, "over_the_lowest_form_eV": {"r²SCAN": 0.1}}], "lowest_form_over_the_lowest_state_of_Pd_here_eV": {"r²SCAN": 1.71, "PBEsol": 1.94, "RPBE": 1.6}, "main_hops": [{"hop": 1, "between_forms": ["A", "A"], "atoms_that_move_A": [["Pd", 2.53]], "Pd_at_the_top": {"neighbours_A": {"Rh": [2.49, 2.49, 2.49, 2.49, 2.92, 2.93, 2.93, 2.93]}, "next_atom_beyond_those_A": 3.52, "Voronoi_volume_A3": 17.5, "Bader_charge_e": -0.01}, "top_over_its_two_ends_eV": {"r²SCAN": [1.47, 1.47]}, "top_over_the_lowest_form_eV": {"r²SCAN": 1.47}}, {"hop": 2, "between_forms": ["A", "B"], "atoms_that_move_A": [["Rh", 2.59]], "Rh_at_the_top": {"neighbours_A": {"Rh": [2.46, 2.46, 2.46, 2.47, 2.89, 2.9, 2.91, 2.92]}, "next_atom_beyond_those_A": 3.49, "Voronoi_volume_A3": 17.2, "Bader_charge_e": 0.08}, "top_over_its_two_ends_eV": {"r²SCAN": [1.86, 1.8]}, "top_over_the_lowest_form_eV": {"r²SCAN": 1.86}}], "lowest_route_in_any_direction": {"hops_in_a_repeat": 7, "repeat_A": 2.69, "highest_hop": 2, "migration_barrier_eV": {"r²SCAN": 1.86, "PBEsol": 2.0, "RPBE": 1.72}}}, {"defect": "Pd as an interstitial, or on a site beside an interstitial Rh atom", "not_calculated": "The learned potential put this defect's forms, and any routes that it found, over 1 eV above another's."}], "at_the_interface": [{"defect": "Pd on a site", "searched": {"PET-MAD": {"starts": 34, "forms": 18}, "r²SCAN": {"forms": 3}}, "forms": [{"form": "A", "Pd": {"height_A": -0.87, "neighbours_A": {"Rh": [2.64, 2.65, 2.72, 2.73, 2.74, 2.74, 2.79, 2.81, 2.82], "Si": [2.81], "N": [2.95, 2.96]}, "next_atom_beyond_those_A": 3.38, "Voronoi_volume_A3": 15.5, "from_the_nearest_Rh_site_A": 0.16, "Bader_charge_e": -0.05}, "over_the_lowest_form_eV": {"r²SCAN": 0.0}}], "lowest_form_over_the_lowest_state_of_Pd_here_eV": {"r²SCAN": 0.0, "PBEsol": 0.0, "RPBE": 0.0}}, {"defect": "Pd in place of Rh, with one Rh vacancy", "searched": {"PET-MAD": {"starts": 292, "forms": 268, "paths": 334}, "r²SCAN": {"forms": 19, "paths": 10, "further_tops_looked_at": 5}}, "forms": [{"form": "A", "Pd": {"height_A": -0.85, "neighbours_A": {"Si": [2.49], "Rh": [2.59, 2.66, 2.67, 2.72, 2.82, 2.82, 2.9, 2.91], "N": [2.9, 3.03]}, "next_atom_beyond_those_A": 3.32, "Voronoi_volume_A3": 16.0, "from_the_nearest_Rh_site_A": 0.26, "Bader_charge_e": -0.16}, "emptiest_Rh_site_before_it_was_emptied": {"height_A": -1.06, "neighbours_A": {"N": [2.18], "Si": [2.34]}, "next_atom_beyond_those_A": 2.64, "Voronoi_volume_A3": 13.1}, "nearest_atom_to_that_site_now_A": 2.07, "Pd_to_that_A": 2.57, "over_the_lowest_form_eV": {"r²SCAN": 0.0}}, {"form": "B", "Pd": {"height_A": -0.86, "neighbours_A": {"N": [2.41], "Si": [2.58], "Rh": [2.63, 2.64, 2.65, 2.67, 2.76, 2.78, 2.82, 2.86]}, "next_atom_beyond_those_A": 3.38, "Voronoi_volume_A3": 16.2, "from_the_nearest_Rh_site_A": 0.13, "Bader_charge_e": -0.02}, "emptiest_Rh_site_before_it_was_emptied": {"height_A": -1.06, "neighbours_A": {"N": [2.18], "Si": [2.34]}, "next_atom_beyond_those_A": 2.64, "Voronoi_volume_A3": 13.1}, "nearest_atom_to_that_site_now_A": 2.07, "Pd_to_that_A": 2.86, "over_the_lowest_form_eV": {"r²SCAN": 0.18}}, {"form": "C", "Pd": {"height_A": -0.84, "neighbours_A": {"N": [2.07]}, "next_atom_beyond_those_A": 2.63, "Voronoi_volume_A3": 15.3, "from_the_nearest_Rh_site_A": 0.09, "Bader_charge_e": 0.13}, "emptiest_Rh_site_before_it_was_emptied": {"height_A": -0.85, "neighbours_A": {"N": [2.32, 2.78], "Si": [2.41, 2.8], "Rh": [2.55, 2.63, 2.66, 2.68, 2.71, 2.77, 2.85, 2.88, 2.94]}, "next_atom_beyond_those_A": 3.52, "Voronoi_volume_A3": 13.5}, "nearest_atom_to_that_site_now_A": 2.37, "Pd_to_that_A": 2.55, "over_the_lowest_form_eV": {"r²SCAN": 0.45}}, {"form": "D", "Pd": {"height_A": -0.82, "neighbours_A": {"N": [2.21, 2.8], "Si": [2.49, 2.74], "Rh": [2.53, 2.73, 2.74, 2.75, 2.8, 2.8, 2.96, 3.0]}, "next_atom_beyond_those_A": 3.55, "Voronoi_volume_A3": 14.7, "from_the_nearest_Rh_site_A": 0.15, "Bader_charge_e": -0.04}, "emptiest_Rh_site_before_it_was_emptied": {"height_A": -0.85, "neighbours_A": {"N": [2.11]}, "next_atom_beyond_those_A": 2.63, "Voronoi_volume_A3": 14.3}, "nearest_atom_to_that_site_now_A": 2.24, "Pd_to_that_A": 2.48, "over_the_lowest_form_eV": {"r²SCAN": 1.21}}, {"form": "E", "Pd": {"height_A": -0.81, "neighbours_A": {"N": [2.2], "Si": [2.48], "Rh": [2.6, 2.75, 2.76, 2.81, 2.84, 2.84, 2.85, 2.95]}, "next_atom_beyond_those_A": 3.46, "Voronoi_volume_A3": 16.3, "from_the_nearest_Rh_site_A": 0.25, "Bader_charge_e": 0.04}, "emptiest_Rh_site_before_it_was_emptied": {"height_A": -0.9, "neighbours_A": {"N": [2.08]}, "next_atom_beyond_those_A": 2.64, "Voronoi_volume_A3": 14.3}, "nearest_atom_to_that_site_now_A": 2.18, "Pd_to_that_A": 2.41, "over_the_lowest_form_eV": {"r²SCAN": 1.25}}], "lowest_form_over_the_lowest_state_of_Pd_here_eV": {"r²SCAN": 0.72, "PBEsol": 0.75, "RPBE": 0.69}, "main_hops": [{"hop": 1, "between_forms": ["D", "C"], "atoms_that_move_A": [["Pd", 2.4]], "Pd_at_the_top": {"height_A": -0.85, "neighbours_A": {"N": [2.02]}, "next_atom_beyond_those_A": 2.46, "Voronoi_volume_A3": 17.1, "Bader_charge_e": 0.17}, "top_over_its_two_ends_eV": {"r²SCAN": [0.68, 1.44]}, "top_over_the_lowest_form_eV": {"r²SCAN": 1.89}}, {"hop": 2, "between_forms": ["one that isn't listed", "one that isn't listed"], "atoms_that_move_A": [["Rh", 2.33]], "Rh_at_the_top": {"height_A": -0.9, "neighbours_A": {"N": [2.0]}, "next_atom_beyond_those_A": 2.43, "Voronoi_volume_A3": 16.5, "Bader_charge_e": 0.27, "moment_muB": 0.65}, "top_over_the_lowest_form_eV": {"r²SCAN": 2.02}}, {"hop": 3, "between_forms": ["one that isn't listed", "one that isn't listed"], "atoms_that_move_A": [["Rh", 2.63]], "Rh_at_the_top": {"height_A": -0.92, "neighbours_A": {"N": [2.12], "Si": [2.37], "Rh": [2.51, 2.52], "Pd": [2.55]}, "next_atom_beyond_those_A": 2.91, "Voronoi_volume_A3": 17.0, "Bader_charge_e": -0.01}, "top_over_the_lowest_form_eV": {"r²SCAN": 2.03}}, {"hop": 4, "between_forms": ["E", "B"], "atoms_that_move_A": [["Rh", 2.9]], "Rh_at_the_top": {"height_A": -1.06, "neighbours_A": {"N": [2.15, 2.82], "Si": [2.42], "Rh": [2.43, 2.43, 2.75], "Pd": [2.58]}, "next_atom_beyond_those_A": 3.02, "Voronoi_volume_A3": 15.7, "Bader_charge_e": 0.14}, "top_over_its_two_ends_eV": {"r²SCAN": [0.85, 1.92]}, "top_over_the_lowest_form_eV": {"r²SCAN": 2.11}}, {"hop": 5, "between_forms": ["D", "one that isn't listed"], "atoms_that_move_A": [["Rh", 2.37]], "Rh_at_the_top": {"height_A": -0.86, "neighbours_A": {"Si": [2.31], "Rh": [2.4, 2.53, 2.61]}, "next_atom_beyond_those_A": 3.0, "Voronoi_volume_A3": 17.6, "Bader_charge_e": -0.31}, "top_over_the_lowest_form_eV": {"r²SCAN": 2.12}}], "lowest_route_along_[-101]": {"hops_in_a_repeat": 34, "repeat_A": {"[-101]": 13.44, "[1-21]": 0.0}, "highest_hop": 5, "migration_barrier_eV": {"r²SCAN": 2.12, "PBEsol": 2.46, "RPBE": 1.9}}, "lowest_route_along_[1-21]": {"hops_in_a_repeat": 34, "repeat_A": {"[-101]": 6.72, "[1-21]": 11.64}, "highest_hop": 5, "migration_barrier_eV": {"r²SCAN": 2.12, "PBEsol": 2.46, "RPBE": 1.9}}}, {"defect": "Pd as an interstitial, or on a site beside an interstitial Rh atom", "not_calculated": "The learned potential put this defect's forms, and any routes that it found, over 1 eV above another's."}], "result": {"in the perfect crystal": {"carried_in_r²SCAN_by": "Pd in place of Rh, with one Rh vacancy", "activation_energy_eV": {"r²SCAN": 3.57, "PBEsol": 3.94, "RPBE": 3.31}}, "along [-101]": {"carried_in_r²SCAN_by": "Pd in place of Rh, with one Rh vacancy", "activation_energy_eV": {"r²SCAN": 2.84, "PBEsol": 3.21, "RPBE": 2.59}}, "along [1-21]": {"carried_in_r²SCAN_by": "Pd in place of Rh, with one Rh vacancy", "activation_energy_eV": {"r²SCAN": 2.84, "PBEsol": 3.21, "RPBE": 2.59}}, "segregation_energy_eV_negative_if_bound": {"r²SCAN": -0.51, "PBEsol": -0.51, "RPBE": -0.47}, "easiest_top_over_the_lowest_state_in_the_perfect_crystal_eV": {"r²SCAN": 2.33, "PBEsol": 2.69, "RPBE": 2.12}, "easiest_direction_less_the_perfect_crystal_eV": {"r²SCAN": -0.73, "PBEsol": -0.73, "RPBE": -0.72}, "agreement": "The methods agree on the sign. In r²SCAN, PBEsol and RPBE the activation energy is lower along the interface. They span 0.01 eV, or 1% of the largest.", "with_the_segregation_energy_counted": {"about": "That difference plus the segregation energy is the change in the activation energy of the flux of Pd, while it's dilute and in equilibrium with the perfect crystal. A strongly bound one soon fills its sites, and then gains less.", "easiest_direction_less_the_perfect_crystal_eV": {"r²SCAN": -1.24, "PBEsol": -1.25, "RPBE": -1.19}, "agreement": "The methods agree on the sign. In r²SCAN, PBEsol and RPBE that flux has a lower activation energy along the interface. They span 0.06 eV, or 5% of the largest."}, "log10_rates": {"about": "The common logarithm of (kT/h) exp(−E/kT), per second, with that activation energy as E. The prefactor is assumed, and entropies and correlation are left out, so it may be off by a few powers of ten.", "at_100_C": {"easiest direction": {"r²SCAN": -25.5, "PBEsol": -30.5, "RPBE": -22.1, "spread": 8.4}, "perfect crystal": {"r²SCAN": -35.3, "PBEsol": -40.3, "RPBE": -31.8, "spread": 8.5}}, "at_400_C": {"easiest direction": {"r²SCAN": -8.1, "PBEsol": -10.9, "RPBE": -6.2, "spread": 4.7}, "perfect crystal": {"r²SCAN": -13.6, "PBEsol": -16.4, "RPBE": -11.6, "spread": 4.8}}}}, "structures": {"of": "Pd in place of Rh, with one Rh vacancy, at the interface, relaxed in r²SCAN", "cell_A": [[13.4368, 0.0, 0.0], [-6.7184, 11.6366, 0.0], [0.0, 0.0, 22.7301]], "interface_at_z_A": 11.37, "symbols": "Si Si Si N N N N Si Si Si N N N N Si Si Si N N N N Si Si Si N N N N Si Si Si N N N N Si Si Si N N N N Rh Rh Rh Rh Rh Rh Rh Rh Rh Rh Rh Rh Rh Rh Rh Rh Rh Rh Rh Rh Rh Rh Rh Rh Rh Si Si Si N N N N Si Si Si N N N N Si Si Si N N N N Si Si Si N N N N Si Si Si N N N N Si Si Si N N N N Si Si Si N N N N Si Si Si N N N N Si Si Si N N N N Si Si Si N N N N Si Si Si N N N N Si Si Si N N N N Si Si Si N N N N Si Si Si N N N N Si Si Si N N N N Si Si Si N N N N Si Si Si N N N N Si Si Si N N N N Rh Rh Rh Rh Rh Rh Rh Rh Rh Rh Rh Rh Rh Rh Rh Rh Rh Rh Rh Rh Rh Rh Rh Rh Rh Rh Rh Rh Rh Rh Rh Rh Rh Rh Rh Rh Rh Rh Rh Rh Rh Rh Rh Rh Rh Rh Rh Rh Rh Rh Rh Rh Rh Rh Rh Rh Rh Rh Rh Rh Rh Rh Rh Rh Rh Rh Rh Rh Rh Rh Rh Rh Rh Rh Rh Rh Rh Rh Rh Rh Rh Rh Rh Rh Rh Rh Rh Rh Rh Rh Rh Rh Rh Rh Rh Rh Rh Rh Pd", "lowest_form_A": [[5.54, 6.32, 21.01], [5.15, 9.35, 21.0], [2.75, 7.55, 20.96], [4.5, 7.74, 21.07], [11.21, 1.06, 20.9], [6.91, 1.42, 20.9], [2.03, 9.16, 20.9], [-1.2, 10.26, 21.0], [5.16, 1.6, 20.96], [-4.02, 11.43, 21.01], [-2.27, 11.63, 21.07], [4.49, 4.95, 20.89], [0.19, 5.29, 20.89], [2.04, 1.4, 20.89], [-1.2, 2.49, 20.96], [-1.53, 5.52, 21.01], [9.48, 3.67, 21.0], [-2.23, 3.91, 21.07], [-2.25, 8.87, 20.9], [6.88, 9.14, 20.9], [8.8, 5.27, 20.9], [7.87, 1.4, 22.33], [1.57, 10.0, 22.33], [10.71, 0.25, 22.33], [8.96, 0.0, 22.29], [2.17, 6.68, 22.28], [6.59, 6.1, 22.42], [4.6, 10.22, 22.42], [1.18, 5.32, 22.3], [1.52, 2.25, 22.3], [4.01, 4.08, 22.3], [2.24, 3.88, 22.2], [-4.73, 10.64, 22.42], [-0.17, 10.3, 22.42], [4.7, 2.54, 22.28], [7.78, 9.15, 22.37], [8.34, 6.04, 22.37], [-2.68, 8.09, 22.37], [-4.48, 7.76, 22.28], [9.01, 2.75, 22.42], [-0.16, 2.42, 22.28], [-1.86, 6.54, 22.42], [-5.71, 11.63, 1.37], [-0.47, 2.35, 1.54], [-1.8, 4.59, 1.66], [-3.11, 6.84, 1.65], [-4.36, 9.4, 1.65], [3.65, 0.03, 1.66], [2.27, 2.32, 1.72], [0.87, 4.64, 1.72], [-0.51, 6.89, 1.37], [-1.77, 9.26, 1.48], [-0.43, 11.61, 1.4], [4.92, 2.31, 1.54], [3.58, 4.69, 1.72], [2.26, 6.99, 1.54], [0.9, 9.22, 1.62], [8.96, 0.0, 1.68], [7.53, 2.38, 1.62], [6.22, 4.76, 1.37], [4.87, 7.02, 1.66], [3.6, 9.34, 1.4], [11.73, 0.05, 1.62], [10.27, 2.33, 1.4], [8.9, 4.66, 1.48], [7.47, 7.04, 1.65], [6.3, 9.36, 1.48], [5.61, 6.38, 12.32], [5.21, 9.52, 12.32], [2.83, 7.54, 12.35], [4.6, 7.85, 12.38], [11.24, 1.24, 12.39], [6.78, 1.48, 12.37], [2.18, 9.13, 12.36], [-1.12, 10.36, 12.15], [5.11, 1.79, 12.33], [-4.04, 11.46, 12.3], [-2.28, 11.76, 12.19], [4.48, 5.03, 12.3], [0.14, 5.27, 12.27], [1.91, 1.37, 12.34], [-1.21, 2.62, 12.39], [-1.58, 5.58, 12.3], [9.29, 3.77, 12.34], [11.07, 3.98, 12.39], [-2.13, 8.9, 12.17], [6.94, 9.35, 12.26], [8.7, 5.37, 12.33], [7.87, 1.45, 13.67], [1.54, 10.07, 13.64], [10.69, 0.28, 13.68], [8.94, 0.06, 13.6], [2.24, 6.7, 13.75], [6.53, 6.4, 13.79], [4.71, 10.33, 13.76], [1.18, 5.31, 13.67], [1.51, 2.32, 13.7], [3.93, 4.15, 13.7], [2.22, 3.92, 13.6], [-4.44, 10.62, 13.76], [-0.22, 10.28, 13.68], [4.62, 2.56, 13.79], [7.94, 9.26, 13.68], [8.26, 6.26, 13.72], [-2.7, 8.04, 13.63], [-4.46, 7.85, 13.62], [8.87, 2.89, 13.76], [-0.21, 2.58, 13.8], [-2.02, 6.44, 13.74], [5.5, 6.4, 15.2], [5.19, 9.43, 15.17], [2.71, 7.62, 15.17], [4.46, 7.82, 15.15], [11.18, 1.09, 15.18], [6.92, 1.47, 15.16], [1.98, 9.22, 15.13], [-1.2, 10.27, 15.13], [5.18, 1.66, 15.18], [-3.98, 11.5, 15.18], [4.48, 0.06, 15.13], [4.47, 4.97, 15.17], [0.21, 5.36, 15.14], [1.99, 1.46, 15.16], [-1.23, 2.52, 15.2], [-1.54, 5.55, 15.17], [9.42, 3.75, 15.18], [11.17, 3.94, 15.15], [-2.22, 8.84, 15.12], [6.94, 9.24, 15.14], [8.73, 5.36, 15.17], [7.91, 1.46, 16.59], [1.52, 10.06, 16.58], [10.69, 0.23, 16.6], [8.95, 0.04, 16.58], [2.22, 6.77, 16.61], [6.49, 6.37, 16.64], [4.71, 10.26, 16.62], [1.19, 5.34, 16.58], [1.52, 2.31, 16.6], [3.98, 4.11, 16.6], [2.23, 3.92, 16.58], [-4.49, 10.65, 16.62], [-0.23, 10.24, 16.6], [4.71, 2.51, 16.62], [7.92, 9.22, 16.59], [8.25, 6.2, 16.61], [-2.73, 8.0, 16.57], [-4.48, 7.8, 16.58], [8.93, 2.89, 16.62], [-0.24, 2.48, 16.63], [-2.01, 6.39, 16.62], [5.52, 6.36, 18.09], [5.18, 9.39, 18.07], [2.72, 7.6, 18.05], [4.47, 7.78, 18.08], [11.2, 1.05, 18.05], [6.94, 1.46, 18.04], [1.99, 9.2, 18.03], [-1.2, 10.25, 18.06], [5.18, 1.64, 18.06], [-3.99, 11.47, 18.08], [4.47, 0.03, 18.08], [4.49, 4.93, 18.05], [0.21, 5.35, 18.03], [1.99, 1.43, 18.04], [-1.21, 2.49, 18.07], [-1.54, 5.52, 18.07], [9.44, 3.72, 18.07], [-2.25, 3.91, 18.08], [-2.23, 8.82, 18.04], [6.94, 9.22, 18.04], [8.72, 5.32, 18.05], [7.92, 1.44, 19.48], [1.52, 10.04, 19.48], [10.7, 0.19, 19.48], [8.95, 0.01, 19.51], [2.23, 6.74, 19.49], [6.51, 6.33, 19.54], [4.7, 10.22, 19.52], [1.2, 5.32, 19.47], [1.52, 2.28, 19.48], [3.99, 4.08, 19.48], [2.23, 3.89, 19.49], [-4.5, 10.61, 19.53], [-0.23, 10.23, 19.52], [4.7, 2.47, 19.5], [7.91, 9.18, 19.48], [8.26, 6.16, 19.5], [-2.73, 7.98, 19.48], [-4.48, 7.77, 19.51], [8.96, 2.86, 19.52], [-0.23, 2.47, 19.5], [-2.01, 6.37, 19.53], [-4.47, 10.86, 3.8], [0.9, 1.51, 3.78], [-0.47, 3.82, 3.82], [-1.78, 6.18, 3.81], [-3.1, 8.49, 3.74], [-1.77, 10.84, 3.81], [3.63, 1.53, 3.83], [2.24, 3.85, 3.88], [0.89, 6.2, 3.78], [-0.45, 8.49, 3.8], [0.89, 10.83, 3.8], [6.29, 1.51, 3.69], [4.95, 3.86, 3.76], [3.56, 6.23, 3.83], [2.25, 8.54, 3.69], [3.59, 10.83, 3.81], [8.95, 1.53, 3.82], [7.61, 3.86, 3.81], [6.26, 6.18, 3.8], [4.91, 8.53, 3.8], [6.28, 10.84, 3.82], [11.62, 1.53, 3.7], [10.3, 3.83, 3.8], [8.93, 6.16, 3.75], [7.61, 8.55, 3.75], [-3.13, 10.04, 5.97], [2.24, 0.75, 5.98], [0.89, 3.06, 6.03], [-0.42, 5.39, 5.96], [-1.78, 7.71, 5.98], [-0.46, 10.05, 5.99], [4.95, 0.74, 6.0], [3.6, 3.04, 6.03], [2.26, 5.41, 6.02], [0.9, 7.73, 5.98], [2.22, 10.05, 5.96], [7.62, 0.74, 5.97], [6.28, 3.05, 5.98], [4.92, 5.37, 5.96], [3.57, 7.74, 5.99], [4.93, 10.04, 6.01], [10.32, 0.73, 5.96], [8.98, 3.08, 5.99], [7.61, 5.39, 5.96], [6.28, 7.73, 5.97], [-5.82, 10.06, 5.98], [12.98, 0.74, 6.0], [11.65, 3.04, 5.99], [10.3, 5.39, 5.96], [-4.48, 7.72, 5.89], [-1.81, 9.28, 8.2], [3.61, -0.06, 8.15], [2.29, 2.24, 8.24], [0.92, 4.61, 8.18], [-0.41, 6.95, 8.16], [0.84, 9.27, 8.17], [6.26, -0.03, 8.18], [4.97, 2.28, 8.23], [3.6, 4.59, 8.18], [2.24, 6.91, 8.28], [3.54, 9.24, 8.17], [8.96, -0.07, 8.17], [7.68, 2.3, 8.17], [6.28, 4.58, 8.13], [4.92, 6.89, 8.1], [6.27, 9.22, 8.18], [4.94, 11.53, 8.23], [10.35, 2.25, 8.16], [9.0, 4.62, 8.17], [7.64, 6.95, 8.14], [-4.48, 9.22, 8.13], [0.88, -0.04, 8.15], [-0.41, 2.28, 8.28], [-1.74, 4.62, 8.1], [-3.18, 6.96, 8.13], [-0.62, 8.51, 10.49], [3.66, 1.39, 10.39], [2.29, 3.76, 10.33], [0.82, 6.13, 10.48], [2.08, 8.54, 10.35], [6.46, 1.58, 10.33], [4.98, 3.82, 10.62], [3.49, 6.02, 10.55], [4.8, 8.33, 10.29], [3.61, 10.73, 10.39], [9.04, 1.48, 10.31], [7.71, 3.83, 10.4], [6.32, 6.12, 10.19], [7.58, 8.43, 10.48], [6.31, 10.73, 10.5], [11.66, 1.36, 10.38], [10.48, 3.79, 10.31], [8.97, 6.15, 10.45], [-3.2, 8.51, 10.42], [-4.51, 10.74, 10.19], [0.98, 1.43, 10.52], [-0.28, 3.76, 10.52], [-1.83, 6.21, 10.16], [0.71, 10.82, 10.52]], "top_of_the_easiest_route_A": [[5.54, 6.32, 21.01], [5.15, 9.35, 21.0], [2.75, 7.55, 20.96], [4.5, 7.74, 21.07], [11.21, 1.06, 20.9], [6.91, 1.42, 20.9], [2.03, 9.16, 20.9], [-1.2, 10.26, 21.0], [5.16, 1.6, 20.96], [-4.02, 11.43, 21.01], [-2.27, 11.63, 21.07], [4.49, 4.95, 20.89], [0.19, 5.29, 20.89], [2.04, 1.4, 20.89], [-1.2, 2.49, 20.96], [-1.53, 5.52, 21.01], [9.48, 3.67, 21.0], [-2.23, 3.91, 21.07], [-2.25, 8.87, 20.9], [6.88, 9.14, 20.9], [8.8, 5.27, 20.9], [7.87, 1.4, 22.33], [1.57, 10.0, 22.33], [10.71, 0.25, 22.33], [8.96, 0.0, 22.29], [2.17, 6.68, 22.28], [6.59, 6.1, 22.42], [4.6, 10.22, 22.42], [1.18, 5.32, 22.3], [1.52, 2.25, 22.3], [4.01, 4.08, 22.3], [2.24, 3.88, 22.2], [-4.73, 10.64, 22.42], [-0.17, 10.3, 22.42], [4.7, 2.54, 22.28], [7.78, 9.15, 22.37], [8.34, 6.04, 22.37], [-2.68, 8.09, 22.37], [-4.48, 7.76, 22.28], [9.01, 2.75, 22.42], [-0.16, 2.42, 22.28], [-1.86, 6.54, 22.42], [-5.71, 11.63, 1.37], [-0.47, 2.35, 1.54], [-1.8, 4.59, 1.66], [-3.11, 6.84, 1.65], [-4.36, 9.4, 1.65], [3.65, 0.03, 1.66], [2.27, 2.32, 1.72], [0.87, 4.64, 1.72], [-0.51, 6.89, 1.37], [-1.77, 9.26, 1.48], [-0.43, 11.61, 1.4], [4.92, 2.31, 1.54], [3.58, 4.69, 1.72], [2.26, 6.99, 1.54], [0.9, 9.22, 1.62], [8.96, 0.0, 1.68], [7.53, 2.38, 1.62], [6.22, 4.76, 1.37], [4.87, 7.02, 1.66], [3.6, 9.34, 1.4], [11.73, 0.05, 1.62], [10.27, 2.33, 1.4], [8.9, 4.66, 1.48], [7.47, 7.04, 1.65], [6.3, 9.36, 1.48], [5.64, 6.35, 12.32], [5.32, 9.49, 12.34], [2.89, 7.52, 12.4], [4.64, 7.84, 12.39], [11.32, 1.16, 12.38], [6.81, 1.34, 12.38], [2.19, 9.08, 12.39], [-1.09, 10.14, 12.32], [5.12, 1.56, 12.36], [-4.02, 11.41, 12.34], [-2.22, 11.51, 12.36], [4.51, 5.01, 12.28], [0.23, 5.36, 12.33], [2.13, 1.38, 12.35], [-1.11, 2.53, 12.38], [-1.48, 5.53, 12.3], [9.41, 3.69, 12.29], [11.2, 3.91, 12.34], [-2.11, 8.72, 12.25], [7.02, 9.26, 12.3], [8.71, 5.26, 12.27], [7.92, 1.4, 13.66], [1.61, 10.02, 13.68], [10.74, 0.24, 13.68], [9.0, 0.0, 13.61], [2.33, 6.67, 13.79], [6.56, 6.34, 13.78], [4.77, 10.29, 13.76], [1.25, 5.3, 13.7], [1.61, 2.28, 13.69], [4.0, 4.1, 13.68], [2.28, 3.89, 13.62], [-4.44, 10.57, 13.8], [-0.14, 10.16, 13.75], [4.69, 2.49, 13.76], [7.99, 9.17, 13.72], [8.28, 6.16, 13.7], [-2.68, 7.91, 13.68], [-4.42, 7.75, 13.65], [8.94, 2.83, 13.72], [-0.13, 2.51, 13.8], [-2.0, 6.33, 13.76], [5.55, 6.34, 15.19], [5.24, 9.38, 15.18], [2.77, 7.58, 15.2], [4.52, 7.77, 15.16], [11.23, 1.05, 15.17], [6.97, 1.43, 15.15], [2.06, 9.18, 15.17], [-1.16, 10.21, 15.17], [5.23, 1.62, 15.18], [-3.95, 11.46, 15.2], [4.53, 0.0, 15.15], [4.52, 4.91, 15.15], [0.26, 5.33, 15.16], [2.04, 1.42, 15.18], [-1.17, 2.46, 15.2], [-1.49, 5.48, 15.18], [9.47, 3.69, 15.17], [11.22, 3.87, 15.15], [-2.19, 8.78, 15.14], [6.98, 9.18, 15.16], [8.76, 5.29, 15.16], [7.94, 1.42, 16.59], [1.56, 10.03, 16.6], [10.73, 0.2, 16.6], [8.98, 0.0, 16.59], [2.26, 6.73, 16.63], [6.52, 6.32, 16.64], [4.74, 10.23, 16.62], [1.23, 5.3, 16.6], [1.55, 2.27, 16.61], [4.01, 4.07, 16.59], [2.26, 3.88, 16.59], [-4.46, 10.61, 16.64], [-0.2, 10.2, 16.62], [4.74, 2.47, 16.61], [7.95, 9.18, 16.61], [8.28, 6.15, 16.6], [-2.7, 7.95, 16.59], [-4.45, 7.76, 16.6], [8.97, 2.85, 16.62], [-0.2, 2.45, 16.64], [-1.98, 6.34, 16.62], [5.54, 6.34, 18.08], [5.2, 9.37, 18.07], [2.75, 7.57, 18.07], [4.5, 7.76, 18.09], [11.22, 1.03, 18.05], [6.96, 1.44, 18.04], [2.02, 9.18, 18.05], [-1.19, 10.22, 18.07], [5.2, 1.61, 18.06], [-3.97, 11.44, 18.09], [4.49, 0.0, 18.09], [4.52, 4.91, 18.04], [0.23, 5.33, 18.04], [2.02, 1.41, 18.05], [-1.19, 2.46, 18.07], [-1.52, 5.5, 18.08], [9.47, 3.69, 18.07], [-2.23, 3.88, 18.09], [-2.21, 8.79, 18.04], [6.96, 9.2, 18.05], [8.74, 5.29, 18.05], [7.93, 1.43, 19.48], [1.53, 10.04, 19.48], [10.71, 0.18, 19.48], [8.96, 0.0, 19.51], [2.24, 6.73, 19.5], [6.52, 6.32, 19.54], [4.71, 10.21, 19.52], [1.21, 5.31, 19.48], [1.53, 2.27, 19.48], [4.0, 4.07, 19.47], [2.25, 3.88, 19.5], [-4.49, 10.6, 19.54], [-0.22, 10.22, 19.53], [4.72, 2.46, 19.49], [7.92, 9.17, 19.5], [8.27, 6.15, 19.49], [-2.72, 7.96, 19.49], [-4.47, 7.76, 19.51], [8.97, 2.85, 19.52], [-0.22, 2.46, 19.5], [-2.0, 6.36, 19.53], [-4.48, 10.88, 3.79], [0.87, 1.53, 3.75], [-0.48, 3.84, 3.82], [-1.79, 6.19, 3.79], [-3.11, 8.52, 3.75], [-1.78, 10.87, 3.81], [3.62, 1.55, 3.82], [2.22, 3.87, 3.87], [0.87, 6.23, 3.76], [-0.46, 8.52, 3.81], [0.87, 10.85, 3.8], [6.28, 1.53, 3.69], [4.93, 3.88, 3.78], [3.54, 6.24, 3.83], [2.24, 8.56, 3.69], [3.58, 10.85, 3.8], [8.94, 1.56, 3.79], [7.58, 3.89, 3.81], [6.24, 6.2, 3.79], [4.89, 8.54, 3.8], [6.27, 10.86, 3.81], [11.6, 1.55, 3.68], [10.28, 3.86, 3.8], [8.92, 6.19, 3.75], [7.6, 8.57, 3.75], [-3.16, 10.08, 5.97], [2.2, 0.8, 5.95], [0.85, 3.11, 6.0], [-0.45, 5.44, 5.95], [-1.8, 7.75, 5.97], [-0.48, 10.08, 6.0], [4.92, 0.79, 5.99], [3.57, 3.09, 6.0], [2.22, 5.43, 6.02], [0.88, 7.76, 5.99], [2.2, 10.07, 5.96], [7.6, 0.78, 5.96], [6.25, 3.09, 5.99], [4.9, 5.41, 5.96], [3.54, 7.76, 5.99], [4.9, 10.06, 5.99], [10.28, 0.76, 5.95], [8.94, 3.12, 5.98], [7.59, 5.43, 5.97], [6.25, 7.76, 5.96], [-5.84, 10.09, 5.96], [12.95, 0.77, 5.97], [11.61, 3.08, 5.98], [10.27, 5.44, 5.95], [-4.5, 7.77, 5.89], [-1.85, 9.33, 8.18], [3.5, 0.02, 8.1], [2.17, 2.32, 8.17], [0.83, 4.64, 8.23], [-0.46, 6.99, 8.16], [0.8, 9.31, 8.22], [6.24, 0.04, 8.16], [4.88, 2.34, 8.26], [3.58, 4.64, 8.16], [2.19, 6.95, 8.27], [3.51, 9.26, 8.15], [8.92, -0.01, 8.14], [7.61, 2.37, 8.17], [6.25, 4.63, 8.14], [4.89, 6.95, 8.1], [6.24, 9.27, 8.18], [4.89, 11.55, 8.19], [10.27, 2.3, 8.15], [8.98, 4.66, 8.18], [7.63, 7.01, 8.13], [-4.51, 9.27, 8.14], [0.84, 0.02, 8.13], [-0.54, 2.27, 8.14], [-1.79, 4.69, 8.08], [-3.21, 7.0, 8.12], [-0.57, 8.56, 10.5], [-1.89, 11.04, 10.27], [2.29, 3.97, 10.32], [0.73, 6.11, 10.49], [2.06, 8.56, 10.38], [0.8, 10.89, 10.36], [6.38, 1.64, 10.36], [4.98, 3.98, 10.5], [3.44, 6.14, 10.52], [4.81, 8.41, 10.31], [3.48, 10.74, 10.34], [8.96, 1.58, 10.32], [7.7, 3.92, 10.45], [6.33, 6.2, 10.18], [7.58, 8.51, 10.47], [6.21, 10.78, 10.38], [11.5, 1.3, 10.34], [10.66, 3.78, 10.27], [8.98, 6.22, 10.45], [-3.2, 8.58, 10.45], [-4.57, 10.84, 10.2], [0.22, 2.77, 10.51], [-1.86, 6.28, 10.18], [3.42, 1.7, 10.54]]}, "run_times": ["search for forms and paths on the learned potential PET-MAD, 12 runs (107 to 293 atoms): 2 to 2,401 s each on 8 vCPUs (AMD EPYC, Intel Xeon).", "search for forms and paths on the learned potential PET-MAD, 2 runs (292 to 294 atoms): 9,105 to 22,662 s each on 16 vCPUs (AMD EPYC).", "force constants on the learned potential PET-MAD, from which DFT's optimiser starts, 11 runs (292 to 293 atoms): 100 to 654 s each on 8 vCPUs (AMD EPYC, Intel Xeon).", "r²SCAN relaxations of forms, paths and saddles in the DFT code, 13 runs (292 to 293 atoms): 16 to 130 s each on one H100.", "r²SCAN single point, with a search for lower electronic states, in the DFT code, 18 runs (107 to 293 atoms): 36 to 181 s each on one H100.", "PBEsol stresses of the perfect crystal, for its lattice, in the DFT code (1 atoms): 6 s on 16 vCPUs (AMD EPYC).", "PBEsol single point, with a search for lower electronic states, in the DFT code, 7 runs (107 to 293 atoms): 23 to 54 s each on one H100.", "RPBE stresses of the perfect crystal, for its lattice, in the DFT code (1 atoms): 5 s on 16 vCPUs (AMD EPYC).", "RPBE single point, with a search for lower electronic states, in the DFT code, 7 runs (107 to 293 atoms): 24 to 55 s each on one H100.", "r²SCAN single point, with a search for lower electronic states, in the DFT code (293 atoms): 112 s on one H200.", "PBEsol single point, with a search for lower electronic states, in the DFT code, 2 runs (108 to 293 atoms): 21 to 47 s each on one H200.", "RPBE single point, with a search for lower electronic states, in the DFT code, 2 runs (108 to 293 atoms): 22 to 56 s each on one H200.", "r²SCAN relaxations of forms, paths and saddles in the DFT code, 6 runs (107 to 108 atoms): 315 to 1,525 s each on 8 vCPUs (AMD EPYC 9755, Intel Xeon)."]}